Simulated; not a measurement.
{"material": "Lu2Ni2Al", "structure_type": "space group Immm", "space_group": "Immm (71)", "method": "Plane-wave PAW DFT, on a perfect, fully ordered crystal. r²SCAN, PBEsol and RPBE each relaxed it at 0 K within its space group, and searched its primitive cell for a lower electronic or magnetic state. Each keeps its own lattice. The main method is r²SCAN, whose lattice and moments any further method takes, with no such search. Spin–orbit coupling is left out unless it's named. Each film or square line is a flawless single crystal at 295 K, with the bulk's bands, and with walls that are assumed to scatter every electron diffusely. Grain boundaries, liners, surface states and confinement are left out, so the narrowest widths only show that model's limit. It's solved in the relaxation-time approximation, in which each state takes the transport time of the nearest patch of the Fermi surface in the bulk's full Boltzmann solution for scattering by phonons. A mean is over 192 evenly spread orientations, as for long grains in series.", "lab_check": "This model passed its lab check on elemental metals' films. With diffuse faces the main method differed from 16 measured rises in resistivity of thin single-crystal films, of 6 elemental metals and nearly all from one laboratory, by 39% on average (12 too low), where our limit for passing is 50%, and gave about half of the one magnet's. It differed from 12 less certain values by a factor of 1.5 on average. An earlier study of this model missed a stricter limit on more films. Lines are unchecked. No compound has a firm check.", "conventional_cell_by_method": {"r²SCAN": {"a_A": 4.1081, "b_A": 5.2739, "c_A": 8.0683}, "PBEsol": {"a_A": 4.0804, "b_A": 5.2376, "c_A": 8.019}, "RPBE": {"a_A": 4.1549, "b_A": 5.3778, "c_A": 8.2783}}, "primitive_cell_in_r²SCAN": {"vectors_A": [[-2.054, 2.637, 4.0341], [2.054, -2.637, 4.0341], [2.054, 2.637, -4.0341]], "fractional_sites": [["Lu", 0.2979, 0.2979, 0.0], ["Lu", 0.7021, 0.7021, 0.0], ["Ni", 0.2674, 0.0, 0.2674], ["Ni", 0.7326, 0.0, 0.7326], ["Al", 0.0, 0.5, 0.5]]}, "largest_difference_from_a_fuller_solution_on_the_Cartesian_axes_at_5_to_20_nm_percent": {"r²SCAN": 2.0, "PBEsol": 2.0, "RPBE": 1.6, "r²SCAN with spin–orbit coupling": 2.1}, "widths_nm": [2, 3, 4, 5, 7, 10, 15, 20, 30, 50], "mean_resistivity_uohm_cm": {"r²SCAN": {"bulk": 25.6, "film": [67.7, 54.8, 48.0, 43.7, 38.6, 34.6, 31.4, 29.9, 28.3, 27.2], "line": [115.0, 85.6, 70.6, 61.6, 51.1, 43.2, 37.1, 34.0, 31.0, 28.7]}, "PBEsol": {"bulk": 26.3, "film": [65.2, 53.3, 46.9, 42.9, 38.2, 34.5, 31.7, 30.2, 28.8, 27.8], "line": [108.0, 81.3, 67.5, 59.2, 49.6, 42.4, 36.8, 34.0, 31.3, 29.2]}, "RPBE": {"bulk": 27.1, "film": [68.0, 55.4, 48.7, 44.5, 39.6, 35.7, 32.7, 31.2, 29.8, 28.6], "line": [113.0, 84.8, 70.4, 61.6, 51.6, 44.0, 38.1, 35.2, 32.3, 30.2]}, "r²SCAN with spin–orbit coupling": {"bulk": 26.7, "film": [70.4, 57.0, 49.9, 45.4, 40.1, 36.0, 32.8, 31.1, 29.5, 28.3], "line": [119.0, 88.8, 73.3, 63.9, 53.1, 44.9, 38.6, 35.4, 32.3, 30.0]}}, "least_and_most_of_the_orientations_tried_in_r²SCAN_uohm_cm": {"film": {"5 nm": [14.7, 79.7], "10 nm": [12.6, 63.7], "20 nm": [11.5, 54.1]}, "line": {"5 nm": [19.3, 116.0], "10 nm": [14.9, 79.6], "20 nm": [12.6, 61.1]}}, "by_top_face_in_r²SCAN_uohm_cm": {"(001), with the current along [100]": {"film": {"5 nm": 14.7, "10 nm": 12.6, "20 nm": 11.5}, "line": {"5 nm": 19.3, "10 nm": 14.9, "20 nm": 12.6}}, "(001), with the current at right angles to [100]": {"film": {"5 nm": 71.5, "10 nm": 57.8, "20 nm": 50.6}, "line": {"5 nm": 116.0, "10 nm": 79.5, "20 nm": 61.0}}, "(100), with the current along [010]": {"film": {"5 nm": 79.7, "10 nm": 63.7, "20 nm": 54.1}, "line": {"5 nm": 116.0, "10 nm": 79.6, "20 nm": 61.1}}, "(100), with the current at right angles to [010]": {"film": {"5 nm": 33.0, "10 nm": 27.9, "20 nm": 25.0}, "line": {"5 nm": 43.8, "10 nm": 32.7, "20 nm": 27.2}}, "(010), with the current along [100]": {"film": {"5 nm": 15.1, "10 nm": 12.9, "20 nm": 11.7}, "line": {"5 nm": 19.3, "10 nm": 14.9, "20 nm": 12.6}}, "(010), with the current at right angles to [100]": {"film": {"5 nm": 32.3, "10 nm": 26.9, "20 nm": 24.3}, "line": {"5 nm": 43.8, "10 nm": 32.7, "20 nm": 27.2}}, "(110), with the current along [1-11]": {"film": {"5 nm": 43.4, "10 nm": 34.7, "20 nm": 30.1}, "line": {"5 nm": 60.2, "10 nm": 42.8, "20 nm": 34.1}}, "(110), with the current at right angles to [1-11]": {"film": {"5 nm": 47.8, "10 nm": 37.8, "20 nm": 32.5}, "line": {"5 nm": 67.6, "10 nm": 47.2, "20 nm": 37.0}}, "(101), with the current along [11-1]": {"film": {"5 nm": 47.7, "10 nm": 36.9, "20 nm": 31.2}, "line": {"5 nm": 59.9, "10 nm": 42.6, "20 nm": 33.9}}, "(101), with the current at right angles to [11-1]": {"film": {"5 nm": 71.3, "10 nm": 55.1, "20 nm": 46.4}, "line": {"5 nm": 96.3, "10 nm": 66.9, "20 nm": 52.0}}, "(011), with the current along [100]": {"film": {"5 nm": 15.4, "10 nm": 13.0, "20 nm": 11.7}, "line": {"5 nm": 19.5, "10 nm": 15.0, "20 nm": 12.7}}, "(011), with the current at right angles to [100]": {"film": {"5 nm": 43.9, "10 nm": 36.0, "20 nm": 32.1}, "line": {"5 nm": 61.7, "10 nm": 45.5, "20 nm": 37.0}}, "(111), with the current along [1-10]": {"film": {"5 nm": 57.2, "10 nm": 44.3, "20 nm": 37.6}, "line": {"5 nm": 79.4, "10 nm": 54.7, "20 nm": 42.5}}, "(111), with the current at right angles to [1-10]": {"film": {"5 nm": 36.2, "10 nm": 29.3, "20 nm": 25.6}, "line": {"5 nm": 47.3, "10 nm": 34.6, "20 nm": 28.3}}}, "mean_resistivity_of_a_10_nm_line": {"range_across_methods_as_percent_of_their_mean": 5.8, "over_copper's_in_the_same_functional": {"r²SCAN": 5.32, "PBEsol": 5.28, "RPBE": 5.07, "r²SCAN with spin–orbit coupling": 5.53}}, "mean_resistivity_of_a_5_nm_line": {"range_across_methods_as_percent_of_their_mean": 7.7, "over_copper's_in_the_same_functional": {"r²SCAN": 4.24, "PBEsol": 4.13, "RPBE": 3.99, "r²SCAN with spin–orbit coupling": 4.41}}, "run_times": ["r²SCAN relaxation of the crystal, with a search for lower electronic states, in the DFT code (5 atoms): 617 s on 32 vCPUs (AMD EPYC).", "PBEsol relaxation of the crystal, with a search for lower electronic states, in the DFT code (5 atoms): 720 s on 32 vCPUs (Intel Xeon).", "RPBE relaxation of the crystal, with a search for lower electronic states, in the DFT code (5 atoms): 487 s on 32 vCPUs (Intel Xeon).", "r²SCAN phonons and phonon-limited resistivity, in the DFT code (5 atoms): 3,187 s on 32 vCPUs (AMD EPYC).", "PBEsol phonons and phonon-limited resistivity, in the DFT code (5 atoms): 1,485 s on 32 vCPUs (AMD EPYC).", "RPBE phonons and phonon-limited resistivity, in the DFT code (5 atoms): 1,496 s on 32 vCPUs (Intel Xeon).", "phonons and phonon-limited resistivity in the DFT code, with no result as it passed its time limit: 43,204 s on 32 vCPUs (Intel Xeon).", "r²SCAN with spin–orbit coupling phonons and phonon-limited resistivity, in the DFT code (5 atoms): 2,341 s on one H100."]}